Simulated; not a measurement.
{"formula": "KSrFeF6", "space_group": "P312", "property": "relaxed structure and formation energy", "method": {"name": "r²SCAN+U (U = 2.5 eV on Fe)", "program": "dft", "known_error": "On oxides and halides with a U in our tests, it missed measured formation enthalpies by 0.03 eV per atom and volumes by 1% on average. Its competing phases and elements may have used any of our builds. Put on one zero, their energies agreed within 0.13 meV per atom in nine of ten, but about one magnetic run in fifty ended in another state."}, "notes": ["A learned potential took the relaxation's first steps, and DFT finished it. No distortion of lower symmetry was looked for, except any that an order of spins or orbitals brings, so the crystal may be unstable against one.", "The hull is built from a list of measured and predicted phases of these elements, in the same method. Most of those were relaxed by a learned potential and then loosely by DFT, which in a few left the potential's cell as it was.", "The energies of the metals with a U, and of O₂, F₂ and Cl₂, each have a shift that is fitted to measured formation enthalpies.", "In our tests on fluorides of Cr and Co, the method favoured the metal's higher valence by about 0.2 eV per metal atom, which bears on the energy above the hull.", "The formation energy is relative to bcc K, fcc Sr (ferromagnetic in r²SCAN, unlike the real metal; the moments lower that metal by about 8 meV per Sr atom), Fe's fitted energy and F₂'s fitted energy.", "Our list of phases has no other structure of this formula, so none was compared.", "Its gap is called direct or indirect in the zone of the magnetic cell, which is twice as large as the crystal's primitive cell and folds its bands.", "In our tests on five chlorides and bromides, the gap in r²SCAN with a U was up to 1.5 eV too narrow. We have tested no fluoride, whose gap may be several eV too narrow.", "r²SCAN+U can choose the wrong magnetic order, or give one to a crystal that really has none."], "caution": "Some of these results are doubtful; see the notes after them.", "structure": {"cell": {"a": 5.854, "c": 4.993}, "sites": [["K", "1a", 0, 0, 0], ["Sr", "1d", "1/3", "2/3", 0.5], ["Fe", "1e", "2/3", "1/3", 0], ["F", "6l", 0.4095, 0.0457, 0.7755]], "relaxed_in": "r²SCAN+U (U = 2.5 eV on Fe)", "before_relaxation": {"source": "a calculated one from the Alexandria database", "space_group": "P312", "cell": {"a": 5.905, "c": 5.046}, "sites": [["K", "1a", 0, 0, 0], ["Sr", "1d", "1/3", "2/3", 0.5], ["Fe", "1e", "2/3", "1/3", 0], ["F", "6l", 0.4093, 0.0466, 0.7757]]}}, "values": {"formation_energy_eV_per_atom": -3.231, "energy_above_hull_meV_per_atom": 82, "band_gap_eV": 4.17, "gap_is_direct": true, "least_direct_gap_eV": 4.17, "density_g_per_cm3": 3.32, "volume_Å3_per_atom": 16.47, "magnetic_order": "antiferromagnetic", "kind_of_order_is_decided_in_this_method": false, "net_moment_μB_per_formula_unit": 0.0, "dimensions_of_bonding": 3, "is_polar": false, "nearest_neighbours_Å": {"Fe–F": 1.96, "Sr–F": 2.45, "K–F": 2.54}, "neighbours": {"K": "6 F at 2.54 Å", "Sr": "6 F at 2.45 Å [SrF₆ octahedron, angles 77 to 103°]", "Fe": "6 F at 1.96 Å [FeF₆ octahedron, angles 84 to 96°]", "F": "1 Fe at 1.96 Å, 1 Sr at 2.45 Å and 1 K at 2.54 Å"}, "shortest_distances_of_other_pairs_Å": {"K–Fe": 3.38}, "lowest_mixture_of_other_formulas": [{"formula": "KFeF4", "space_group": "Cmcm", "share_of_atoms": 0.667, "formation_energy_eV_per_atom": -2.843, "structure_is_from": "the Materials Project"}, {"formula": "SrF2", "space_group": "Fm-3m", "share_of_atoms": 0.333, "formation_energy_eV_per_atom": -4.254, "structure_is_from": "the Materials Project"}], "energy_above_that_mixture_meV_per_atom": 82}, "notes_on_the_results": {"notes": ["The lowest orders that were compared lie within 1 meV per magnetic atom of each other, so in this method the crystal would order only below about 10 K, if at all, unless other pairs of spins couple more strongly.", "Through its 6 F, Sr shares corners with 6 Fe. Through its 6 F, Fe shares corners with 6 Sr. That count leaves out K.", "The magnetic order is undecided, since the lowest states are too close to rank with confidence.", "The gap depends on the order: in r²SCAN+U and on the same k-points, another state, with a net moment of 5.0 μB per formula unit, has a gap that is 0.12 eV narrower.", "Occupations of the d shells' natural orbitals, out of 1 for each spin, with U = 2.5 eV on Fe: Fe, majority 0.99 × 5 and minority 0.20 × 2, 0.08 × 3."]}, "run_times": {"relaxation_and_ground_state": ["The learned potential PET-OMat, first guess at the structure, which DFT may not use (9 atoms): 10 s on 4 vCPUs (AMD EPYC).", "r²SCAN+U single point, 9 runs: from 7 s (9 atoms, 4×4×4 k-mesh, light settings) to 27 s (9 atoms, 392 k-points, spin-polarised) on 4 vCPUs (Intel Xeon), summing to 2.2 min.", "r²SCAN+U single point (18 atoms, 196 k-points, spin-polarised): 15 s on 16 vCPUs (Intel Xeon).", "r²SCAN+U relaxation (9 atoms, 80 k-points, spin-polarised, 6 steps): 15 s on 4 vCPUs (Intel Xeon).", "r²SCAN+U single point with band energies, 2 runs (18 atoms, 196 k-points, spin-polarised): 15 s (bands at 51 k-points) and 37 s (bands at 52 k-points) on 16 vCPUs.", "Together these used 28 vCPU-minutes."]}}